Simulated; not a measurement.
{"formula": "CeEuAu2", "space_group": "P2_1/m", "property": "orbital make-up of the electronic states", "method": {"name": "r²SCAN, with Löwdin's projections of the states", "program": "our DFT code", "known_error": "In our tests on 61 crystals, our DFT code and VASP agreed within 0.05 eV on a centre and 1 point on a share nine times in ten, but another choice of orbitals often changes a share by 10 to 60% of itself, and typically moves a centre by 0.1 eV, or by 0.3 for an early metal's d and 0.7 for a metal's p."}, "notes": ["Our DFT code projects the states on free atoms' orbitals, made orthogonal by Löwdin's method, and our own script averages over energy, so counts and shares are approximate.", "A shell's centre is the mean energy of the middle 80% of its filled states, over all its element's atoms, and its marks are the means around their 10% and 90% points. Its count includes its share of the bonds, so a formally empty shell has one too.", "Energies are from the Fermi level, and states are counted down to −12 eV, or −17 for Ce 5d and Eu 5d. A shell may have gaps between its marks, so its centre is a mean and needn't be a level. Weight in a distant band can pull a mark far out, and the centre too.", "Densities of states are of both spins, and are converged to about 5%, except beside narrow peaks and in dips. Those at the Fermi level are averaged over about 0.1 eV, so beside a steep edge they take in its tail.", "The rest of the states lies in shells that aren't named, such as most elements' outer s, or in no orbital, as between the atoms. Most metals' empty p shells aren't projected on, so their neighbours' counts and shares take in part of that weight.", "The d shells of Ce and Eu are wide enough to take in part of the neighbours' states, so their weight in the filled states and at the Fermi level can be too high.", "The remaining notes are on the crystal's structure and ground state.", "r²SCAN leaves the 4f electron of trivalent Ce at the Fermi level, which can make an insulator a metal. A partly filled 4f shell has several states in r²SCAN, and a calculation can end in one that is up to 0.1 eV per atom above the lowest. r²SCAN puts Eu's filled 4f levels too high, which narrows the gap of a compound of divalent Eu or closes it, and its volume can be 5% too small.", "r²SCAN can give a metal moments that are too large, or that the real one lacks, and can choose the wrong order."], "caution": "The crystal's structure or ground state is in some doubt; see the notes after the results.", "structure": {"cell": {"a": 5.897, "b": 4.8, "c": 7.592, "beta": 91.86}, "sites": [["Ce", "2e", 0.1451, 0.25, 0.3153], ["Eu", "2e", 0.3549, 0.25, 0.8136], ["Au", "2e", 0.656, 0.25, 0.4649], ["Au", "2e", 0.8561, 0.25, 0.9565]], "relaxed_in": "r²SCAN", "starting_structure": "a calculated one from the Open Quantum Materials Database"}, "values": {"filled_shells": {"Ce 5d": {"electrons_per_atom": 2.2, "centre_eV": -2.32, "lower_mark_eV": -5.6, "upper_mark_eV": -0.2}, "Ce 4f": {"electrons_per_atom": 1.2, "centre_eV": -0.45, "lower_mark_eV": -1.7, "upper_mark_eV": -0.3}, "Eu 5d": {"electrons_per_atom": 1.6, "centre_eV": -2.6, "lower_mark_eV": -5.6, "upper_mark_eV": -0.3}, "Eu 4f": {"electrons_per_atom": 6.9, "centre_eV": -0.4, "lower_mark_eV": -0.5, "upper_mark_eV": -0.3}, "Au 5d": {"electrons_per_atom": 9.6, "centre_eV": -4.96, "lower_mark_eV": -5.7, "upper_mark_eV": -4.2}}, "states_at_the_fermi_level_per_eV_per_atom": 0.86, "mean_states_per_eV_per_atom_in_ranges_from_the_fermi_level": {"−1.5 to 0 eV": 1.79, "−0.3 to 0 eV": 1.11, "0 to 0.3 eV": 0.92, "0 to 1.5 eV": 1.95}, "shares_at_the_fermi_level_percent": {"Ce 5d": 32, "Eu 5d": 19, "Eu 4f": 15, "Ce 4f": 12, "Au 5d": 3, "the rest": 19}, "states_at_the_fermi_level_per_eV_per_atom_of_its_element": {"Ce 5d": 1.09, "Ce 4f": 0.4, "Eu 5d": 0.67, "Eu 4f": 0.53, "Au 5d": 0.045}}, "ground_state": {"method": "r²SCAN", "program": "our DFT code", "energy_above_hull_meV_per_atom": 8, "magnetic_order": "ferromagnetic"}, "notes_on_the_results": {"notes": ["Within 1.5 eV of the Fermi level the density of states, per eV and atom and averaged over about 0.1 eV, is highest (8.32) at −0.40 eV. It stays above half of that from −0.53 to −0.28 eV. Within 1.5 eV of the Fermi level it is lowest (0.21) at the lower end of that range.", "These states are calculated without spin–orbit coupling, which would split Au 5d, Ce 4f and Eu 4f.", "The remaining notes are on the crystal's structure and ground state.", "A further run with spin–orbit coupling ended with markedly other moments than the ground state's, which may or may not be the coupling's doing."]}, "run_times": {"this_property": ["Our DFT code, r²SCAN single point with density of states (8 atoms, 240 k-points, 1,386-point k-mesh for the density of states, spin-polarised): 6.8 min on 16 vCPUs (Intel Xeon)."]}}